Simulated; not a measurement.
{"material": "amorphous Ti₀.₈P₀.₂O₂.₁ on Ge", "family": "amorphous insulators on silicon, germanium and other cubic channels", "design": {"channel": "Ge", "host": "Ti", "guest": "P", "share": 0.2, "nitrogen": 0}, "what": "one periodic stack of amorphous Ti₀.₈P₀.₂O₂.₁ and Ge(001), with two interfaces", "formula": "Ti32Ge88O100P8", "method": "A stack is periodic, with two abrupt interfaces on Ge(001), and has no native oxide, interlayer, hydrogen or fixed charge. The insulator has just enough extra anions to take the electrons of the faces' cut bonds. The insulator was melted and quenched between the faces by the learned potential PET-MAD, with every mass set to 25 u, under restraints that keep the channel whole, its back bonds free of anions, the anions apart and the film unpolarised. Then r²SCAN relaxed it for up to about eight steps at one k-point, with the channel's inner planes held, and lined up the two sides by the potentials at their atoms. The insulator's edges are medians over 6 cells of the glass alone, which PET-MAD quenched and r²SCAN relaxed. They are from PBE0 with 1/ε∞ of exact exchange, in one snapshot of PET-MAD's zero-point and 300 K vibrations. The channel's edges are HSE06's at r²SCAN's lattice, with the valence edge raised as spin–orbit coupling raises r²SCAN's. The code is our DFT code, but for the channel's lattice and spin–orbit shift and the glass's ε∞, which are VASP's.", "check_against_measurements": {"summary": "This method failed its check, against internal photoemission from one group on 12 channels and photoemission from seven groups on silicon. Between channels, a change in the insulator's conduction edge over the channel's valence edge was 0.68 eV off (root mean square), where 0.5 was allowed and predicting no change gives 0.70. A change of insulator was 0.69 eV off for electrons, against 0.64, and 0.87 for holes, against 0.92. Without silica, both were about twice as far off as predicting no change. Against internal photoemission, the conduction edges of insulators other than silica lay 0.5 eV too low on silicon, on average, and 0.5 eV too high on germanium. Barriers for holes were 0.7 eV too high on average, and Al₂O₃'s and HfO₂'s on silicon 0.9 to 2.3 eV too high. Nine of the alloy channels weren't compared, SiGe among them. The channel's gap, which the barrier for electrons subtracts, is unchecked, as are the density, the permittivity and the bonds.", "properties": {}}, "caveats": ["The potential feels no long-range field, and it sets where the ions near the interface end up, and so the interface's dipole. Melting eight pairs again in r²SCAN moved their mean barriers by up to 0.7 eV, and the standard errors leave that out.", "A stack has a gap if r²SCAN gives it over 0.3 eV at its one k-point. The others are averaged in, and the mean is unsound if they are the majority.", "By our own rule, a cell is partly crystallised if its cations' strongest Bragg peak is over half a perfect crystal's. Glassy ones have 0.15 to 0.4 of it, and some lie between.", "The hybrid's gaps of these glasses can miss those of real films by about 2 eV either way. Silica's is 9.9 eV against a measured 8.9 (Afanas'ev and Stesmans, 2000)."], "this_stack": {"electron_barrier_ev": 1.65, "hole_barrier_ev": 3.081, "r2scan_gap_at_one_k_point_ev": 0.926}, "mean_of_all_stacks": {"electron_barrier_ev": 1.644, "hole_barrier_ev": 3.087, "percent_with_a_gap": 100.0}, "partly_crystallised": false, "strongest_bragg_peak_of_the_cations": 0.22, "mean_atom_of_the_channel_faces": {"bonds_to_insulator_anions": 2.125, "bonds_to_insulator_cations": 0.125, "bonds_along_the_face": 0.0, "share_with_under_four_bonds": 0.0}, "largest_force_left_ev_angstrom": 0.051, "quench_ps": 13.8, "structure_from_learned_potential": {"lattice_angstrom": [[11.361, 0.0, 0.0], [0.0, 11.361, 0.0], [0.0, 0.0, 32.476]], "sites_fractional": [["Ge", 0.9756, 0.9868, 0.4341], ["Ge", 0.2778, 0.2695, 0.4396], ["Ge", 0.9839, 0.4772, 0.437], ["Ge", 0.2688, 0.7779, 0.4381], ["Ge", 0.4947, 0.98, 0.4361], ["Ge", 0.7626, 0.2767, 0.4326], ["Ge", 0.4778, 0.4879, 0.4366], ["Ge", 0.7683, 0.7777, 0.4349], ["Ge", 0.1277, 0.3691, 0.3953], ["Ge", 0.3817, 0.1271, 0.3956], ["Ge", 0.1258, 0.8809, 0.3944], ["Ge", 0.368, 0.6282, 0.3945], ["Ge", 0.6202, 0.3843, 0.3922], ["Ge", 0.8711, 0.1298, 0.3918], ["Ge", 0.6268, 0.8748, 0.3901], ["Ge", 0.8805, 0.6285, 0.396], ["Ge", 0.0027, 0.2496, 0.35], ["Ge", 0.2526, 0.0049, 0.3513], ["Ge", 0.0037, 0.7514, 0.3511], ["Ge", 0.2468, 0.4997, 0.3511], ["Ge", 0.5018, 0.2508, 0.3503], ["Ge", 0.7494, 0.003, 0.3487], ["Ge", 0.4982, 0.747, 0.35], ["Ge", 0.7526, 0.5063, 0.3509], ["Ge", 0.125, 0.125, 0.3061], ["Ge", 0.375, 0.375, 0.3061], ["Ge", 0.125, 0.625, 0.3061], ["Ge", 0.375, 0.875, 0.3061], ["Ge", 0.625, 0.125, 0.3061], ["Ge", 0.875, 0.375, 0.3061], ["Ge", 0.625, 0.625, 0.3061], ["Ge", 0.875, 0.875, 0.3061], ["Ge", 0.0, 0.0, 0.2624], ["Ge", 0.25, 0.25, 0.2624], ["Ge", 0.0, 0.5, 0.2624], ["Ge", 0.25, 0.75, 0.2624], ["Ge", 0.5, 0.0, 0.2624], ["Ge", 0.75, 0.25, 0.2624], ["Ge", 0.5, 0.5, 0.2624], ["Ge", 0.75, 0.75, 0.2624], ["Ge", 0.125, 0.375, 0.2186], ["Ge", 0.375, 0.125, 0.2186], ["Ge", 0.125, 0.875, 0.2186], ["Ge", 0.375, 0.625, 0.2186], ["Ge", 0.625, 0.375, 0.2186], ["Ge", 0.875, 0.125, 0.2186], ["Ge", 0.625, 0.875, 0.2186], ["Ge", 0.875, 0.625, 0.2186], ["Ge", 0.0, 0.25, 0.1749], ["Ge", 0.25, 0.0, 0.1749], ["Ge", 0.0, 0.75, 0.1749], ["Ge", 0.25, 0.5, 0.1749], ["Ge", 0.5, 0.25, 0.1749], ["Ge", 0.75, 0.0, 0.1749], ["Ge", 0.5, 0.75, 0.1749], ["Ge", 0.75, 0.5, 0.1749], ["Ge", 0.125, 0.125, 0.1312], ["Ge", 0.375, 0.375, 0.1312], ["Ge", 0.125, 0.625, 0.1312], ["Ge", 0.375, 0.875, 0.1312], ["Ge", 0.625, 0.125, 0.1312], ["Ge", 0.875, 0.375, 0.1312], ["Ge", 0.625, 0.625, 0.1312], ["Ge", 0.875, 0.875, 0.1312], ["Ge", 0.9954, 0.0029, 0.0845], ["Ge", 0.2571, 0.247, 0.0882], ["Ge", 0.0003, 0.4987, 0.0875], ["Ge", 0.2543, 0.7518, 0.0856], ["Ge", 0.5005, 0.997, 0.088], ["Ge", 0.7549, 0.2451, 0.0854], ["Ge", 0.4976, 0.5002, 0.0868], ["Ge", 0.7552, 0.7469, 0.087], ["Ge", 0.1351, 0.3767, 0.0475], ["Ge", 0.3724, 0.1156, 0.0438], ["Ge", 0.1349, 0.887, 0.0419], ["Ge", 0.3912, 0.6368, 0.0414], ["Ge", 0.6209, 0.3697, 0.0452], ["Ge", 0.8642, 0.1158, 0.0359], ["Ge", 0.6319, 0.8762, 0.0465], ["Ge", 0.8726, 0.6163, 0.0417], ["Ge", 0.0255, 0.2382, 0.0061], ["Ge", 0.2324, 0.0337, 0.9925], ["Ge", 0.0207, 0.7364, 0.0052], ["Ge", 0.2432, 0.5202, 0.0037], ["Ge", 0.5134, 0.2235, 0.0027], ["Ge", 0.7037, 0.9997, 0.9852], ["Ge", 0.5145, 0.7698, 0.9927], ["Ge", 0.7299, 0.4983, 0.9987], ["O", 0.4566, 0.6992, 0.9428], ["O", 0.8015, 0.5657, 0.8497], ["P", 0.9066, 0.6282, 0.7658], ["Ti", 0.6499, 0.8822, 0.9028], ["O", 0.8451, 0.5309, 0.7407], ["Ti", 0.9692, 0.5164, 0.8541], ["Ti", 0.1482, 0.2661, 0.6081], ["O", 0.2316, 0.7817, 0.9154], ["O", 0.6251, 0.8608, 0.9616], ["O", 0.5278, 0.5535, 0.4821], ["O", 0.8723, 0.8825, 0.4528], ["Ti", 0.6714, 0.1012, 0.5129], ["O", 0.6073, 0.0785, 0.7109], ["P", 0.9509, 0.973, 0.6855], ["O", 0.1893, 0.4667, 0.7087], ["Ti", 0.8836, 0.225, 0.6635], ["P", 0.3809, 0.383, 0.9323], ["Ti", 0.5822, 0.6762, 0.5126], ["O", 0.5473, 0.6077, 0.8552], ["O", 0.0343, 0.8391, 0.8257], ["O", 0.2794, 0.0097, 0.9414], ["O", 0.9399, 0.2693, 0.5201], ["O", 0.4848, 0.4733, 0.7799], ["O", 0.507, 0.7011, 0.717], ["O", 0.6546, 0.6266, 0.5583], ["O", 0.2251, 0.7524, 0.4893], ["O", 0.6518, 0.0294, 0.8743], ["O", 0.9969, 0.2995, 0.6234], ["Ti", 0.0221, 0.405, 0.5321], ["O", 0.6586, 0.8471, 0.7403], ["Ti", 0.8859, 0.9049, 0.8245], ["Ti", 0.4715, 0.078, 0.7411], ["Ti", 0.3514, 0.1369, 0.6397], ["O", 0.9822, 0.8569, 0.6654], ["O", 0.2882, 0.5943, 0.655], ["O", 0.6938, 0.7425, 0.4803], ["O", 0.9079, 0.4302, 0.9018], ["O", 0.6469, 0.3675, 0.6919], ["Ti", 0.2398, 0.368, 0.8428], ["Ti", 0.9386, 0.4814, 0.629], ["O", 0.3126, 0.1943, 0.5833], ["O", 0.3528, 0.1037, 0.7814], ["O", 0.9493, 0.4831, 0.5727], ["O", 0.4343, 0.1012, 0.8526], ["O", 0.2919, 0.4699, 0.9541], ["O", 0.045, 0.629, 0.8821], ["O", 0.0879, 0.4077, 0.8491], ["Ti", 0.6323, 0.2431, 0.604], ["O", 0.3026, 0.9929, 0.527], ["O", 0.253, 0.9832, 0.8351], ["O", 0.9056, 0.0251, 0.861], ["O", 0.8362, 0.2316, 0.7191], ["O", 0.7532, 0.8373, 0.8498], ["Ti", 0.3611, 0.8737, 0.93], ["O", 0.0936, 0.1168, 0.5619], ["O", 0.5339, 0.7406, 0.7916], ["O", 0.8171, 0.7098, 0.7874], ["O", 0.3948, 0.8716, 0.9861], ["P", 0.1945, 0.5, 0.6633], ["Ti", 0.3184, 0.4661, 0.7489], ["O", 0.4916, 0.4505, 0.9203], ["O", 0.1992, 0.1629, 0.6481], ["O", 0.6012, 0.0698, 0.7859], ["O", 0.3975, 0.1631, 0.6968], ["O", 0.9754, 0.0857, 0.6605], ["O", 0.8193, 0.9806, 0.6964], ["O", 0.7016, 0.2205, 0.4783], ["Ti", 0.2429, 0.1352, 0.5374], ["O", 0.324, 0.5085, 0.8471], ["O", 0.4157, 0.2875, 0.9644], ["O", 0.7803, 0.3869, 0.9625], ["O", 0.9941, 0.7796, 0.9531], ["O", 0.0307, 0.9698, 0.7245], ["Ti", 0.6781, 0.5399, 0.6035], ["Ti", 0.1084, 0.6952, 0.9267], ["O", 0.4637, 0.7728, 0.5283], ["O", 0.6768, 0.7137, 0.9001], ["O", 0.6864, 0.3786, 0.7743], ["Ti", 0.7016, 0.6775, 0.8397], ["O", 0.316, 0.6084, 0.7681], ["O", 0.8345, 0.9871, 0.781], ["O", 0.0735, 0.5514, 0.6504], ["O", 0.535, 0.2991, 0.825], ["O", 0.3798, 0.3791, 0.455], ["O", 0.2083, 0.8133, 0.676], ["P", 0.3202, 0.0994, 0.8274], ["O", 0.7598, 0.1887, 0.6319], ["O", 0.7718, 0.9922, 0.9354], ["O", 0.2574, 0.8026, 0.5795], ["O", 0.572, 0.0105, 0.4819], ["O", 0.6437, 0.5888, 0.9679], ["O", 0.3157, 0.3274, 0.8975], ["O", 0.1504, 0.3451, 0.5555], ["Ti", 0.094, 0.8164, 0.715], ["O", 0.9881, 0.6995, 0.737], ["O", 0.5055, 0.2733, 0.7501], ["Ti", 0.7982, 0.1086, 0.8881], ["O", 0.0247, 0.0554, 0.4795], ["O", 0.1308, 0.6206, 0.9817], ["Ti", 0.315, 0.8321, 0.5287], ["O", 0.2215, 0.394, 0.6355], ["P", 0.5336, 0.7985, 0.749], ["O", 0.4502, 0.9057, 0.7434], ["O", 0.4198, 0.4473, 0.6985], ["Ti", 0.5593, 0.606, 0.9161], ["O", 0.9979, 0.3494, 0.9659], ["P", 0.5558, 0.3595, 0.7841], ["Ti", 0.9625, 0.116, 0.5265], ["O", 0.2609, 0.3689, 0.7859], ["Ti", 0.4992, 0.3112, 0.6917], ["O", 0.6004, 0.1555, 0.559], ["Ti", 0.4503, 0.6217, 0.6703], ["O", 0.2376, 0.1986, 0.839], ["O", 0.4905, 0.8877, 0.8968], ["O", 0.3643, 0.9835, 0.6318], ["O", 0.3032, 0.7419, 0.8338], ["O", 0.3859, 0.8768, 0.4524], ["Ti", 0.5937, 0.1388, 0.836], ["O", 0.0458, 0.4987, 0.4858], ["O", 0.869, 0.2197, 0.925], ["O", 0.1263, 0.1447, 0.9812], ["O", 0.9842, 0.5661, 0.7986], ["O", 0.1906, 0.8332, 0.7598], ["O", 0.8154, 0.05, 0.5309], ["Ti", 0.192, 0.8435, 0.8144], ["P", 0.8891, 0.3471, 0.9368], ["Ti", 0.7789, 0.3815, 0.7236], ["O", 0.6767, 0.3865, 0.5874], ["O", 0.8694, 0.3945, 0.6722], ["O", 0.2409, 0.2076, 0.4869], ["Ti", 0.7196, 0.9977, 0.7413], ["O", 0.5569, 0.5523, 0.6391], ["O", 0.4404, 0.7536, 0.6399], ["O", 0.814, 0.5797, 0.6288], ["O", 0.7356, 0.2107, 0.8517], ["O", 0.8599, 0.3879, 0.4493], ["Ti", 0.3997, 0.6219, 0.8196], ["O", 0.6051, 0.1225, 0.976], ["O", 0.496, 0.25, 0.6357], ["Ti", 0.3057, 0.8336, 0.6324]]}, "structure_after_r2scan": {"lattice_angstrom": [[11.361, 0.0, 0.0], [0.0, 11.361, 0.0], [0.0, 0.0, 32.476]], "sites_fractional": [["Ge", 0.9746, 0.9831, 0.4304], ["Ge", 0.2782, 0.2656, 0.4397], ["Ge", 0.9856, 0.4723, 0.436], ["Ge", 0.27, 0.7802, 0.4389], ["Ge", 0.4968, 0.981, 0.4365], ["Ge", 0.7634, 0.2746, 0.432], ["Ge", 0.4757, 0.4839, 0.4362], ["Ge", 0.7704, 0.7758, 0.4333], ["Ge", 0.1291, 0.3658, 0.3951], ["Ge", 0.3841, 0.1265, 0.396], ["Ge", 0.1278, 0.8784, 0.3935], ["Ge", 0.3679, 0.6278, 0.3956], ["Ge", 0.6198, 0.3818, 0.3924], ["Ge", 0.8694, 0.128, 0.3907], ["Ge", 0.6268, 0.8741, 0.3904], ["Ge", 0.882, 0.6256, 0.3961], ["Ge", 0.0021, 0.2489, 0.3492], ["Ge", 0.2541, 0.0048, 0.3507], ["Ge", 0.0032, 0.75, 0.3503], ["Ge", 0.2471, 0.4994, 0.3508], ["Ge", 0.5012, 0.2504, 0.3495], ["Ge", 0.7477, 0.0015, 0.3478], ["Ge", 0.4975, 0.7465, 0.3499], ["Ge", 0.7523, 0.5047, 0.3506], ["Ge", 0.125, 0.125, 0.3061], ["Ge", 0.375, 0.375, 0.3061], ["Ge", 0.125, 0.625, 0.3061], ["Ge", 0.375, 0.875, 0.3061], ["Ge", 0.625, 0.125, 0.3061], ["Ge", 0.875, 0.375, 0.3061], ["Ge", 0.625, 0.625, 0.3061], ["Ge", 0.875, 0.875, 0.3061], ["Ge", 0.0, 0.0, 0.2624], ["Ge", 0.25, 0.25, 0.2624], ["Ge", 0.0, 0.5, 0.2624], ["Ge", 0.25, 0.75, 0.2624], ["Ge", 0.5, 0.0, 0.2624], ["Ge", 0.75, 0.25, 0.2624], ["Ge", 0.5, 0.5, 0.2624], ["Ge", 0.75, 0.75, 0.2624], ["Ge", 0.125, 0.375, 0.2186], ["Ge", 0.375, 0.125, 0.2186], ["Ge", 0.125, 0.875, 0.2186], ["Ge", 0.375, 0.625, 0.2186], ["Ge", 0.625, 0.375, 0.2186], ["Ge", 0.875, 0.125, 0.2186], ["Ge", 0.625, 0.875, 0.2186], ["Ge", 0.875, 0.625, 0.2186], ["Ge", 0.0, 0.25, 0.1749], ["Ge", 0.25, 0.0, 0.1749], ["Ge", 0.0, 0.75, 0.1749], ["Ge", 0.25, 0.5, 0.1749], ["Ge", 0.5, 0.25, 0.1749], ["Ge", 0.75, 0.0, 0.1749], ["Ge", 0.5, 0.75, 0.1749], ["Ge", 0.75, 0.5, 0.1749], ["Ge", 0.125, 0.125, 0.1312], ["Ge", 0.375, 0.375, 0.1312], ["Ge", 0.125, 0.625, 0.1312], ["Ge", 0.375, 0.875, 0.1312], ["Ge", 0.625, 0.125, 0.1312], ["Ge", 0.875, 0.375, 0.1312], ["Ge", 0.625, 0.625, 0.1312], ["Ge", 0.875, 0.875, 0.1312], ["Ge", 0.9938, 0.0035, 0.0847], ["Ge", 0.2549, 0.2481, 0.0887], ["Ge", 0.9993, 0.4991, 0.0881], ["Ge", 0.2542, 0.7516, 0.086], ["Ge", 0.4988, 0.998, 0.0886], ["Ge", 0.7539, 0.2443, 0.0856], ["Ge", 0.497, 0.4996, 0.0873], ["Ge", 0.7545, 0.7463, 0.0876], ["Ge", 0.1305, 0.3753, 0.0478], ["Ge", 0.3688, 0.1156, 0.0442], ["Ge", 0.1325, 0.8851, 0.0424], ["Ge", 0.3873, 0.6321, 0.0415], ["Ge", 0.6171, 0.3669, 0.0454], ["Ge", 0.8604, 0.1143, 0.0354], ["Ge", 0.627, 0.8729, 0.0476], ["Ge", 0.87, 0.6137, 0.0415], ["Ge", 0.0216, 0.2372, 0.007], ["Ge", 0.2279, 0.0306, 0.994], ["Ge", 0.0189, 0.734, 0.007], ["Ge", 0.2388, 0.5164, 0.0052], ["Ge", 0.5078, 0.2227, 0.0026], ["Ge", 0.696, 0.9963, 0.988], ["Ge", 0.5027, 0.7718, 0.9953], ["Ge", 0.7281, 0.4929, 0.9998], ["O", 0.45, 0.6956, 0.9456], ["O", 0.7966, 0.5672, 0.8499], ["P", 0.9158, 0.6406, 0.7686], ["Ti", 0.6408, 0.881, 0.9054], ["O", 0.846, 0.5548, 0.7408], ["Ti", 0.9602, 0.5088, 0.8549], ["Ti", 0.1757, 0.2928, 0.6112], ["O", 0.2247, 0.7756, 0.9156], ["O", 0.6088, 0.8633, 0.9631], ["O", 0.5276, 0.5504, 0.4817], ["O", 0.8751, 0.879, 0.4514], ["Ti", 0.6729, 0.104, 0.5133], ["O", 0.6206, 0.0734, 0.7145], ["P", 0.968, 0.0002, 0.6924], ["O", 0.1991, 0.4854, 0.7044], ["Ti", 0.9051, 0.251, 0.6633], ["P", 0.3711, 0.3787, 0.9327], ["Ti", 0.5816, 0.6758, 0.5102], ["O", 0.5413, 0.6047, 0.8582], ["O", 0.0442, 0.8318, 0.8314], ["O", 0.2728, 0.0058, 0.9425], ["O", 0.9394, 0.2622, 0.5201], ["O", 0.4852, 0.4728, 0.7817], ["O", 0.5339, 0.6929, 0.7222], ["O", 0.6523, 0.6314, 0.5573], ["O", 0.2265, 0.7574, 0.4906], ["O", 0.6491, 0.0293, 0.8781], ["O", 0.0237, 0.323, 0.6293], ["Ti", 0.0241, 0.3935, 0.5311], ["O", 0.6814, 0.8451, 0.7431], ["Ti", 0.8908, 0.8887, 0.8284], ["Ti", 0.483, 0.0724, 0.7417], ["Ti", 0.3595, 0.1368, 0.6405], ["O", 0.9882, 0.8807, 0.6728], ["O", 0.3046, 0.6219, 0.6551], ["O", 0.6938, 0.741, 0.4786], ["O", 0.8966, 0.4136, 0.9003], ["O", 0.6532, 0.3642, 0.6907], ["Ti", 0.2335, 0.3675, 0.8409], ["Ti", 0.9488, 0.5038, 0.6264], ["O", 0.3101, 0.1933, 0.5853], ["O", 0.3659, 0.0937, 0.7833], ["O", 0.9538, 0.4773, 0.5714], ["O", 0.441, 0.1124, 0.855], ["O", 0.2824, 0.4632, 0.9555], ["O", 0.0344, 0.6157, 0.886], ["O", 0.0815, 0.4014, 0.8484], ["Ti", 0.6471, 0.2527, 0.6066], ["O", 0.3064, 0.991, 0.5305], ["O", 0.2637, 0.9855, 0.8403], ["O", 0.909, 0.0057, 0.8675], ["O", 0.8662, 0.2697, 0.7197], ["O", 0.7479, 0.836, 0.8532], ["Ti", 0.3526, 0.8699, 0.931], ["O", 0.0901, 0.093, 0.5566], ["O", 0.558, 0.7388, 0.7958], ["O", 0.8349, 0.7258, 0.7924], ["O", 0.3792, 0.8671, 0.9879], ["P", 0.209, 0.5271, 0.6601], ["Ti", 0.3215, 0.4735, 0.7476], ["O", 0.4813, 0.4481, 0.9216], ["O", 0.2204, 0.1971, 0.6543], ["O", 0.6157, 0.0694, 0.7889], ["O", 0.4128, 0.1539, 0.6976], ["O", 0.9948, 0.1086, 0.6658], ["O", 0.8385, 0.0151, 0.705], ["O", 0.7044, 0.222, 0.4787], ["Ti", 0.2379, 0.1319, 0.5381], ["O", 0.3174, 0.5087, 0.8473], ["O", 0.4073, 0.2799, 0.9635], ["O", 0.7772, 0.3805, 0.9641], ["O", 0.9902, 0.7768, 0.9548], ["O", 0.0516, 0.9929, 0.7301], ["Ti", 0.6908, 0.5547, 0.6028], ["Ti", 0.1012, 0.6906, 0.9284], ["O", 0.4648, 0.7743, 0.5258], ["O", 0.6682, 0.7129, 0.9027], ["O", 0.691, 0.3912, 0.7712], ["Ti", 0.6934, 0.6801, 0.8426], ["O", 0.3244, 0.6147, 0.7678], ["O", 0.8488, 0.9825, 0.7871], ["O", 0.089, 0.5753, 0.6458], ["O", 0.5544, 0.303, 0.8248], ["O", 0.3775, 0.3771, 0.4559], ["O", 0.2122, 0.8189, 0.6802], ["P", 0.3298, 0.1001, 0.8289], ["O", 0.7807, 0.2045, 0.6331], ["O", 0.7673, 0.9827, 0.9388], ["O", 0.2702, 0.7911, 0.5829], ["O", 0.569, 0.0155, 0.4834], ["O", 0.6401, 0.5811, 0.9688], ["O", 0.3056, 0.3274, 0.8971], ["O", 0.1531, 0.3298, 0.5547], ["Ti", 0.1021, 0.8325, 0.7197], ["O", 0.0021, 0.7106, 0.7412], ["O", 0.5125, 0.2749, 0.7505], ["Ti", 0.8022, 0.0945, 0.8918], ["O", 0.0255, 0.0574, 0.4746], ["O", 0.1285, 0.6202, 0.9835], ["Ti", 0.3163, 0.8301, 0.5311], ["O", 0.2468, 0.4287, 0.6299], ["P", 0.5577, 0.7948, 0.7527], ["O", 0.4707, 0.8977, 0.7465], ["O", 0.4293, 0.452, 0.6983], ["Ti", 0.553, 0.6024, 0.9195], ["O", 0.9949, 0.3471, 0.9657], ["P", 0.5636, 0.3632, 0.7834], ["Ti", 0.9619, 0.1054, 0.5225], ["O", 0.2554, 0.3778, 0.7836], ["Ti", 0.5061, 0.3127, 0.6921], ["O", 0.6175, 0.1653, 0.5619], ["Ti", 0.4702, 0.634, 0.6736], ["O", 0.2432, 0.2002, 0.8355], ["O", 0.481, 0.8849, 0.8975], ["O", 0.3483, 0.9826, 0.633], ["O", 0.3132, 0.7428, 0.8356], ["O", 0.3843, 0.8819, 0.4519], ["Ti", 0.6044, 0.1419, 0.8382], ["O", 0.0489, 0.4864, 0.4854], ["O", 0.864, 0.2082, 0.9297], ["O", 0.1224, 0.1419, 0.9831], ["O", 0.9858, 0.5656, 0.7999], ["O", 0.2, 0.8473, 0.7645], ["O", 0.8145, 0.0413, 0.5274], ["Ti", 0.2004, 0.8466, 0.8189], ["P", 0.8838, 0.3383, 0.9379], ["Ti", 0.7868, 0.4049, 0.7213], ["O", 0.6861, 0.3985, 0.5908], ["O", 0.8641, 0.422, 0.6669], ["O", 0.2408, 0.2013, 0.4871], ["Ti", 0.7329, 0.999, 0.7479], ["O", 0.5789, 0.57, 0.6423], ["O", 0.459, 0.7742, 0.649], ["O", 0.8309, 0.6087, 0.6221], ["O", 0.7495, 0.2, 0.8534], ["O", 0.8594, 0.3871, 0.4482], ["Ti", 0.4019, 0.6168, 0.8217], ["O", 0.6008, 0.121, 0.9773], ["O", 0.5041, 0.248, 0.6362], ["Ti", 0.3113, 0.8258, 0.6363]]}, "definitions": "The barrier for holes is the channel's valence edge less the insulator's, and that for electrons is the insulator's conduction edge less the channel's. By our own rule, the glass's valence edge passes over one filled level for every 20 anions, which in oxides usually puts it 0.2 to 0.7 eV under the highest, and with nitrogen can put it further. Its conduction edge passes over up to as many empty levels that are spread over fewer than ten atoms.", "run_times": ["r²SCAN and HSE06 on the channel's crystal in our DFT code (8 atoms): 44 s on 16 vCPUs (Intel Xeon).", "melt, quench and vibrations of the glass with PET-MAD, 6 runs (93 atoms): 1,684 to 2,780 s each on 4 vCPUs (AMD EPYC).", "r²SCAN relaxation of the glass in our DFT code, 6 runs (93 atoms): 206 to 872 s each on 16 vCPUs (AMD EPYC, Intel Xeon).", "levels of the glass in our DFT code, once with HSE06 and twice with dielectric-dependent PBE0, 6 runs (93 atoms): 233 to 575 s each on 16 vCPUs (AMD EPYC, Intel Xeon).", "melt and quench of the insulator on the channel with PET-MAD, 10 runs (228 atoms): 474 to 2,053 s each on 16 vCPUs (AMD EPYC, Intel Xeon).", "r²SCAN relaxation of the stack in our DFT code, 10 runs (228 atoms): 266 to 1,125 s each on 16 vCPUs (AMD EPYC, Intel Xeon)."]}